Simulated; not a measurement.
{"formula": "La3YAu4", "space_group": "P4/mmm", "property": "Mössbauer parameters", "of": {"nucleus": "197Au"}, "method": {"name": "r²SCAN", "program": "dft", "known_error": "Those of linear gold(I) were 11 to 38% too small, and those of square-planar gold(III) up to 1.9 mm/s off, most of all where the measured one is near zero."}, "notes": ["Spin–orbit coupling is left out, which can move the gradients at and beside Au. In our tests it moved some heavy elements' by next to nothing, and Bi's in Bi₂Se₃ by over half.", "The line was fitted to shifts from −1.47 to +2.45 mm/s, so one outside that range may be further off."], "caution": "Some of these results are doubtful; see the notes after them.", "values": {"sites": {"Au1": {"isomer_shift_mm_per_s": null, "quadrupole_splitting_mm_per_s": -0.08, "Vzz_1e21_V_per_m2": -0.71, "asymmetry": 0, "Vzz_axis": "along c"}, "Au2": {"isomer_shift_mm_per_s": null, "quadrupole_splitting_mm_per_s": -0.38, "Vzz_1e21_V_per_m2": -3.57, "asymmetry": 0, "Vzz_axis": "along c (towards a neighbouring Au)"}}}, "structure": {"cell": {"a": 3.706, "c": 15.04}, "sites": [["La", "1a", 0, 0, 0], ["La", "2g", 0, 0, 0.256], ["Y", "1b", 0, 0, 0.5], ["Au", "2h", 0.5, 0.5, 0.1272], ["Au", "2h", 0.5, 0.5, 0.391]], "relaxed_in": "r²SCAN", "starting_structure": "a calculated one from the Alexandria database"}, "ground_state": {"method": "r²SCAN", "program": "dft", "energy_above_hull_meV_per_atom": 63, "magnetic_order": "none"}, "notes_on_the_results": {"notes": ["The parameters are for atoms at rest. Velocities are for the γ ray of 77.3 keV. The splitting has the sign of eQVzz, for the ground level's tabulated quadrupole moment Q of +547 mb (Stone, IAEA, INDC(NDS)-0833, 2021). A site's number counts its element's sites in the structure's order.", "At Au1 the isomer shift comes out as +6.77 mm/s.", "At Au1, a coarser mesh of k-points changes the quadrupole splitting by 0.01 mm/s.", "At Au2 the isomer shift comes out as +6.11 mm/s.", "At Au2, a coarser mesh of k-points changes the quadrupole splitting by 0.04 mm/s.", "By Löwdin's projections in the DFT code, Au1's d orbitals hold 9.59 electrons, and dxy + dx²−y² − (dxz + dyz)/2 − dz² is +0.01, with z along the axis of Vzz; Au2's d orbitals hold 9.60 electrons, and dxy + dx²−y² − (dxz + dyz)/2 − dz² is 0.00, with z along the axis of Vzz. These counts move charge from anions to cations, so they compare only between sites with like neighbours, and to about 0.03 electron. A positive imbalance makes Vzz more positive, but uneven p orbitals, which aren't counted, often outweigh it.", "The isomer shift is against a source in Pt, from the density at the nucleus by a straight line that is fitted to the measured shifts of 12 sites. It misses those by nearly a fifth of their range, so the shift isn't given as a value."]}, "run_times": {"this_property": ["r²SCAN single point with electric field gradients (8 atoms, 1,936 k-points): 5.2 min on 4 vCPUs (Intel Xeon).", "r²SCAN single point with electric field gradients on a coarser k-mesh as a check (8 atoms, 864 k-points): 32 s on 4 vCPUs (Intel Xeon).", "r²SCAN single point (8 atoms, 484 k-points): 41 s on 4 vCPUs (Intel Xeon).", "Together these used 26 vCPU-minutes."]}}